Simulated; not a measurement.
{"formula": "GdAlO3", "space_group": "Pnma", "property": "relaxed structure and ground state", "method": {"name": "optB86b-vdW", "program": "VASP 6.6.1", "in_general": "The crystal is relaxed with density functional theory in VASP, a plane-wave PAW code, using optB86b-vdW, a nonlocal van der Waals functional, with spin. DFT starts from a learned potential's guess (PET-MAD or PET-OMat) where that lies near the starting structure, and from the starting structure too where the guess goes far. A few collinear magnetic orders are tried wherever a moment survives, and the relaxation keeps the starting symmetry unless such an order lowers it. All this is at 0 K, for perfectly ordered crystals, without zero-point energy, spin–orbit coupling or a Hubbard U. VASP gives the energies, forces and stresses, and our own optimiser moves the atoms and the cell, with the stress corrected for the finite cutoff."}, "values": {"volume_Å3_per_atom": 10.45, "density_g_per_cm3": 7.38, "formation_energy_eV_per_atom": -3.514, "band_gap_eV": 3.32, "least_direct_gap_eV": 3.32, "magnetic_order": "antiferromagnetic", "net_spin_moment_μB_per_formula_unit": 0.0, "largest_atomic_spin_moment_μB": 6.8}, "structure": {"cell": {"a": 5.328, "b": 7.464, "c": 5.257}, "sites": [["Gd", "4c", 0.0416, 0.25, 0.4905], ["Al", "4a", 0, 0, 0], ["O", "4c", 0.484, 0.25, 0.5762], ["O", "8d", 0.213, 0.5405, 0.7133]], "relaxed_in": "optB86b-vdW", "starting_structure": "a measured one from the Crystallography Open Database", "before_relaxation": {"space_group": "Pnma", "cell": {"a": 5.305, "b": 7.449, "c": 5.254}, "sites": [["Gd", "4c", 0.0378, 0.25, 0.4919], ["Al", "4a", 0, 0, 0], ["O", "4c", 0.4861, 0.25, 0.5721], ["O", "8d", 0.215, 0.5382, 0.7153]]}}, "measured": ["Measured at 295 K: a = 5.305 Å, b = 7.449 Å and c = 5.254 Å (Acta Crystallographica C, 2004; COD 2014561). The relaxed volume is 0.7% larger. In the measured cell, the relaxed fractional coordinates put every atom within 0.03 Å of its measured place."], "notes_on_the_results": {"notes": ["Relaxed GdAlO₃: space group Pnma, 20 atoms in the primitive cell, 10.45 Å³ per atom, 7.38 g/cm³", "Neighbours: Gd has 10 O (8 at 2.30 to 2.63 and 2 at 3.00 Å) [2 more O at 3.19 Å]. Al has 6 O (4 at 1.91 and 2 at 1.92 Å) [AlO₆ octahedron]. O1 has 2 Al at 1.91 Å (155° apart) and 4 Gd (1 at 2.30, 1 at 2.40 and 2 at 3.00 Å). O2 has 2 Al at 1.91 and 1.92 Å (155° apart) and 3 Gd (1 at 2.33, 1 at 2.51 and 1 at 2.63 Å). The shortest Gd–Al distance is 3.07 Å, Gd–Gd 3.67 Å and Al–Al 3.73 Å.", "Formation energy: −3.514 eV per atom, from hcp Gd (space group P6_3/mmc, antiferromagnetic in optB86b-vdW, unlike the real metal), fcc Al (space group Fm-3m) and O₂ molecules.", "Magnetism: antiferromagnetic, with no net moment. Spins are opposed in all of the Gd–Gd pairs at 3.67 Å and in all at 3.76 Å. The spins form alternating (110) layers, 2.2 Å apart. The pairs that O bridges at over 140° are Gd–O–Gd at 5.08 to 5.33 Å (161 to 166°), all parallel. The moments within atomic spheres, whose radii are about 0.4 of each atom's shortest bond and so grow with it, are Gd ±6.80 μB.", "This is the lowest state found from 13 collinear starts. On the structure relaxed from parallel spins, rougher runs with fewer k-points give the states these energies in meV per Gd, by the share of Gd–Gd pairs that are opposed: this order (all at 3.67 Å, all at 3.76 Å, none at 5.08 Å, none at 5.26 Å and none at 5.33 Å), −3.7; all at 3.67 Å, half at 3.76 Å, half at 5.08 Å, all at 5.26 Å and none at 5.33 Å, −3.2; half at 3.67 Å, all at 3.76 Å, half at 5.08 Å, all at 5.26 Å and all at 5.33 Å, −3.2; all at 3.67 Å, half at 3.76 Å, half at 5.08 Å, none at 5.26 Å and none at 5.33 Å, −3.2; parallel, 0. With the full k-points, and relaxed only where that promised a gain, this state lies 3.7 meV per Gd below parallel spins. This order promised next to none, so its structure is the one to which the parallel start relaxed. The list leaves out further states, from −3.1 up.", "Band gap (optB86b-vdW): 3.32 eV, direct, at Γ. The conduction bands are as low at the zone-boundary point k = (0.5, 0, 0), to within 0.01 eV. Here k is in the reciprocal axes of the conventional cell."]}, "run_times": {"this_calculation": ["VASP, optB86b-vdW single point, 19 runs (spin-polarised): from 59 s (20 atoms, 24 k-points, light settings) to 7.8 min (40 atoms, 16 k-points, light settings) on 32 vCPUs (AMD EPYC), summing to 70 min.", "The learned potential PET-OMat, finite-difference Hessian to precondition DFT's relaxation (20 atoms): 10 s on 4 vCPUs (AMD EPYC).", "VASP, optB86b-vdW relaxation (20 atoms, 24 k-points, spin-polarised, 3 steps): 3.2 min on 32 vCPUs (AMD EPYC).", "VASP, optB86b-vdW single point with band energies (20 atoms, 96 k-points, bands at 106 k-points, spin-polarised): 10 min on 32 vCPUs (AMD EPYC).", "Together these used 45 vCPU-hours."]}}